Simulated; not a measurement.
{"formula": "Sc6Si2Se3S", "space_group": "C2/m", "property": "electric field gradients and quadrupole couplings", "method": {"name": "r²SCAN", "program": "dft", "known_error": "In our tests on 74 crystals, 83 quadrupole couplings of various elements lay typically 10% from the measured ones, and within 25% four times in five, though small ones can be far off."}, "notes": ["The gradients are for atoms at rest. Vzz is the tensor's principal value of largest size. A coupling is the size of eQVzz/h, for the isotope's tabulated quadrupole moment Q (Stone, IAEA, INDC(NDS)-0833, 2021). A site's number counts its element's sites in the structure's order."], "caution": "Some of these results are doubtful; see the notes after them.", "values": {"sites": {"Sc1": {"Vzz_1e21_V_per_m2": 2.74, "asymmetry": 0.11, "Vzz_axis": "along its bonds to S and Se", "isotope": "45Sc", "quadrupole_coupling_size_MHz": 14.6, "highest_NQR_line_MHz": 3.12}, "Sc2": {"Vzz_1e21_V_per_m2": 0.34, "asymmetry": 0.58, "Vzz_axis": "at 51° to its shortest bond (to Si)", "isotope": "45Sc", "quadrupole_coupling_size_MHz": 1.79, "highest_NQR_line_MHz": 0.371}, "Sc3": {"Vzz_1e21_V_per_m2": -2.53, "asymmetry": 0.03, "Vzz_axis": "along its bonds to Se and Si", "isotope": "45Sc", "quadrupole_coupling_size_MHz": 13.5, "highest_NQR_line_MHz": 2.88}, "Si": {"Vzz_1e21_V_per_m2": -0.38, "asymmetry": 0.4}, "Se1": {"Vzz_1e21_V_per_m2": 1.95, "asymmetry": 0.86}, "Se2": {"Vzz_1e21_V_per_m2": 1.26, "asymmetry": 0.27}, "S": {"Vzz_1e21_V_per_m2": -0.72, "asymmetry": 0.44, "isotope": "33S", "quadrupole_coupling_size_MHz": 1.21, "highest_NQR_line_MHz": 0.625}}}, "structure": {"cell": {"a": 16.817, "b": 3.819, "c": 7.739, "beta": 104.11}, "sites": [["Sc", "4i", 0.1639, 0, 0.5959], ["Sc", "4i", 0.1688, 0, 0.0761], ["Sc", "4i", 0.4929, 0, 0.257], ["Si", "4i", 0.333, 0, 0.1664], ["Se", "2a", 0, 0, 0], ["Se", "4i", 0.3358, 0, 0.6639], ["S", "2c", 0, 0, 0.5]], "relaxed_in": "r²SCAN", "starting_structure": "a calculated one from the Alexandria database"}, "ground_state": {"method": "r²SCAN", "program": "dft", "energy_above_hull_meV_per_atom": 19, "magnetic_order": "none"}, "notes_on_the_results": {"notes": ["At Si, Se1, Se2 and S, a coarser mesh of k-points may change the gradient by up to a quarter, or by 0.04 × 10²¹ V/m² where it is small.", "Where the asymmetry is near 1, Vzz's sign and axis say little."]}, "run_times": {"this_property": ["r²SCAN single point with electric field gradients, 2 runs (12 atoms): 17 s (450 k-points) and 22 s (972 k-points) on 16 vCPUs (AMD EPYC)."]}}